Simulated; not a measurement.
{"material": "amorphous La₄₆Ti₂₈Ge₂₆ oxide", "family": "optical oxide films and glasses", "design": {"base": "La", "second": "Ge", "second_percent": 26, "third": "Ti", "third_percent": 28, "fourth": null, "fourth_percent": 0}, "nominal_atomic_percent": {"Ge": 9.39, "La": 16.61, "O": 63.9, "Ti": 10.11}, "method": "One cell of this glass, which learned potentials quenched from the melt and DFT then relaxed. One cell's values scatter about the glass's. Springs kept the hot anions from pairing. So fast a quench leaves more disorder than a real glass has, and the composition may really crystallise or unmix. VASP then calculated the cells in r²SCAN+rVV10 at one k-point, without spin. A cell counts as relaxed if no force is over 0.15 eV/Å. A learned potential proposes how the ions follow a strain or a field, and directions in which it slides are pinned. That can leave one cell's modulus a fifth too high. The moduli are Voigt's averages, an upper bound. Neighbours are counted within 1.32 times the cation's usual distance to its three nearest anions, and their means are over the cations. The mean bond length averages each kind of bond's median. The formation energy is from the elements' crystals and molecules, whose runs had their own cutoff and k-meshes, with no correction. The electrons' responses are plain r²SCAN's. The spectrum is of independent electrons on a finer mesh, with the empty bands raised by HSE06's shift. Tauc's line is fitted where α is 30,000 to 200,000 per cm, and no gap is given where it ends well below the cells' lowest transitions. The index is at 633 nm, from ε∞ in a finite field, with that spectrum's dispersion.", "check_against_measurements": {"summary": "Against measurements on dense films and bulk glasses of oxides and oxynitrides, this method's mean error, and its root-mean-square error in a change, were: density 1% low and 5% (45 cases); Young's modulus 18% low and 21% (29 cases); index 1% high and 3% (34 cases); dielectric constant κ 3% low and 37% (76 cases); Tauc gap 13% low and 23% (31 cases, and 1 with no value). Over amorphous materials of all sorts, they were 1% high and 2% for 50 bond lengths, and 1% high and 13% for 53 coordination numbers. No formation energy or thermal conductivity was compared.", "properties": {"density": {"bar": "met", "least_change_taken_as_resolved": "12%"}, "Young's modulus": {"bar": "missed, with an error in a change of 21% (23% among films), against a bar of 11% and 64% for predicting no change", "least_change_taken_as_resolved": "26%"}, "refractive index": {"bar": "missed, with an error in a change of 4.1% among films, against a bar of 3.5% and 19% for predicting no change", "least_change_taken_as_resolved": "7%"}, "dielectric constant κ": {"bar": "missed, with an error in a change of 37% (45% among films), against a bar of 15% and 90% for predicting no change", "least_change_taken_as_resolved": "57%"}, "Tauc gap": {"bar": "missed, with an error in a change of 23%, against a bar of 9% and 39% for predicting no change", "least_change_taken_as_resolved": "26%"}, "mean bond length": {"bar": "missed, with an error in a change of 2.7% among films, against a bar of 2% and 22% for predicting no change", "least_change_taken_as_resolved": "4%"}, "mean coordination number": {"bar": "missed, with an error in a change of 13% (15% among films), against a bar of 10% and 69% for predicting no change", "least_change_taken_as_resolved": "17%"}}}, "known_limit": "In the comparison with measurements, five of nine films with much La or Zr had a calculated κ of 1.6 to 1.8 times the measured one, though two of LaLuO₃ had a third too little. So a rise in κ that comes from adding either may not be real.", "atoms_in_the_cell": {"Ge": 9, "La": 16, "O": 62, "Ti": 10}, "density_g_per_cm3": 5.305, "youngs_modulus_gpa": 94.789, "mean_coordination": 6.086, "mean_bond_length_angstrom": 2.249, "formation_energy_ev_per_atom": -3.147, "bulk_modulus_gpa": 88.901, "shear_modulus_gpa": 35.843, "failures": [], "structure_from_the_learned_potential": {"cubic_cell_side_angstrom": 11.173, "positions_angstrom": {"Ge": [[0.219, 3.025, 6.6], [1.436, 8.504, 11.064], [7.08, 5.582, 0.719], [1.358, 1.149, 8.817], [0.531, 0.107, 5.255], [10.844, 6.333, 2.084], [5.427, 2.897, 1.404], [8.362, 4.14, 6.151], [4.088, 6.272, 3.497]], "La": [[7.556, 0.372, 11.072], [3.592, 2.068, 6.736], [6.002, 8.869, 2.169], [0.861, 5.802, 5.238], [5.86, 3.83, 9.276], [2.294, 4.561, 1.068], [4.289, 7.167, 10.258], [9.91, 3.641, 9.952], [10.01, 3.436, 2.785], [3.864, 0.295, 10.749], [2.011, 9.055, 3.26], [2.2, 9.147, 7.644], [4.938, 6.5, 6.715], [8.088, 6.716, 8.322], [8.649, 9.451, 5.686], [11.041, 0.468, 1.122]], "O": [[7.973, 7.933, 3.506], [5.843, 6.224, 4.089], [1.286, 0.898, 10.551], [10.028, 5.876, 3.616], [6.718, 8.303, 6.918], [0.404, 6.956, 7.225], [7.426, 10.83, 7.194], [0.984, 0.358, 3.561], [6.416, 2.417, 2.73], [4.374, 8.51, 7.996], [0.363, 10.81, 8.181], [7.944, 2.259, 6.042], [3.354, 4.744, 3.169], [5.663, 1.896, 7.828], [8.965, 1.418, 3.382], [2.619, 2.582, 8.845], [11.041, 4.864, 1.137], [1.558, 9.851, 5.524], [1.717, 6.787, 11.013], [9.651, 10.614, 10.402], [8.085, 2.0, 9.13], [6.485, 7.198, 0.465], [4.217, 4.311, 7.458], [8.035, 3.99, 4.382], [10.07, 11.17, 5.734], [1.18, 2.525, 2.079], [2.931, 9.219, 10.481], [9.576, 2.189, 0.606], [0.702, 9.321, 1.212], [2.831, 0.185, 8.323], [8.346, 6.099, 5.709], [0.456, 8.484, 9.548], [5.593, 10.606, 0.913], [11.093, 3.518, 4.886], [6.68, 0.148, 4.399], [9.864, 7.47, 1.214], [8.427, 10.085, 1.714], [2.696, 0.009, 1.743], [4.371, 9.584, 3.804], [9.879, 4.063, 7.089], [1.214, 6.747, 2.805], [2.69, 6.455, 8.372], [8.016, 5.3, 2.15], [3.732, 2.483, 1.526], [5.561, 4.624, 1.007], [0.004, 2.239, 8.264], [3.733, 1.274, 4.277], [4.694, 10.756, 6.426], [3.988, 7.397, 2.134], [10.489, 9.135, 3.717], [3.682, 4.739, 10.208], [5.933, 10.359, 9.387], [10.017, 6.132, 9.438], [7.196, 4.561, 7.389], [3.202, 6.915, 4.935], [7.788, 4.866, 10.462], [1.643, 4.104, 6.784], [0.956, 4.687, 9.443], [5.814, 2.092, 11.061], [1.244, 1.506, 6.12], [5.833, 6.28, 8.884], [9.277, 8.828, 7.91]], "Ti": [[2.526, 1.439, 2.748], [2.683, 4.546, 8.623], [4.877, 11.029, 4.66], [7.365, 1.406, 7.596], [9.341, 8.744, 2.444], [7.821, 6.047, 3.938], [0.538, 6.468, 8.992], [10.32, 9.782, 9.003], [7.505, 1.845, 4.127], [5.781, 9.756, 7.711]]}}, "structure_relaxed_by_dft": {"cubic_cell_side_angstrom": 11.081, "positions_angstrom": {"Ge": [[0.169, 3.041, 6.583], [1.362, 8.445, 11.015], [7.037, 5.558, 0.67], [1.349, 1.145, 8.76], [0.52, 0.093, 5.243], [10.752, 6.212, 1.932], [5.345, 2.92, 1.411], [8.285, 4.156, 6.076], [4.095, 6.21, 3.415]], "La": [[7.53, 0.466, 11.071], [3.556, 2.027, 6.676], [6.012, 8.768, 2.207], [0.722, 5.839, 5.206], [5.804, 3.793, 9.173], [2.257, 4.489, 1.051], [4.251, 7.095, 10.244], [9.837, 3.619, 9.898], [9.884, 3.391, 2.762], [3.859, 0.294, 10.709], [2.017, 8.925, 3.265], [2.193, 9.045, 7.607], [4.898, 6.441, 6.655], [8.04, 6.646, 8.247], [8.536, 9.3, 5.599], [10.916, 0.456, 1.168]], "O": [[7.997, 7.901, 3.4], [5.847, 6.274, 4.0], [1.247, 0.899, 10.497], [9.925, 5.82, 3.492], [6.643, 8.222, 6.844], [0.388, 6.967, 7.193], [7.387, 10.721, 7.159], [0.937, 0.322, 3.532], [6.338, 2.374, 2.712], [4.359, 8.449, 8.005], [0.373, 10.747, 8.057], [7.924, 2.258, 5.99], [3.497, 4.633, 3.053], [5.645, 1.89, 7.701], [8.883, 1.38, 3.369], [2.584, 2.574, 8.765], [10.881, 4.722, 1.009], [1.624, 9.794, 5.498], [1.599, 6.714, 10.91], [9.539, 10.562, 10.265], [7.995, 2.05, 9.076], [6.481, 7.191, 0.446], [4.153, 4.275, 7.357], [7.91, 3.982, 4.321], [9.955, 11.016, 5.671], [1.138, 2.51, 2.113], [2.89, 9.139, 10.513], [9.404, 2.134, 0.635], [0.573, 9.191, 1.283], [2.84, 0.172, 8.306], [8.418, 6.105, 5.611], [0.429, 8.474, 9.484], [5.621, 10.528, 0.986], [10.871, 3.549, 4.894], [6.645, 0.066, 4.364], [9.743, 7.361, 1.103], [8.674, 10.119, 1.767], [2.66, 11.029, 1.762], [4.361, 9.417, 3.825], [9.733, 4.084, 7.127], [1.239, 6.528, 2.665], [2.669, 6.442, 8.314], [7.962, 5.213, 2.092], [3.666, 2.408, 1.49], [5.5, 4.631, 0.951], [11.049, 2.225, 8.218], [3.702, 1.245, 4.255], [4.654, 10.665, 6.396], [3.963, 7.337, 2.042], [10.56, 8.814, 3.799], [3.63, 4.695, 10.119], [5.875, 10.358, 9.348], [9.928, 6.109, 9.423], [7.014, 4.63, 7.19], [3.134, 6.834, 4.828], [7.731, 4.827, 10.323], [1.578, 4.145, 6.728], [0.931, 4.649, 9.36], [5.741, 2.103, 10.973], [1.205, 1.535, 6.059], [5.781, 6.229, 8.849], [9.187, 8.726, 7.82]], "Ti": [[2.488, 1.398, 2.746], [2.648, 4.538, 8.522], [4.838, 10.899, 4.629], [7.347, 1.391, 7.537], [9.471, 8.667, 2.396], [7.829, 6.022, 3.851], [0.526, 6.434, 8.966], [10.209, 9.741, 8.873], [7.426, 1.802, 4.113], [5.737, 9.697, 7.694]]}}, "run_times": ["melt and quench on the learned potential PET-MAD-S 1.6 (with VASP's single points, to correct its pressure), 6 runs (97 atoms): 8,256 to 12,865 s each on 4 vCPUs (AMD EPYC).", "r²SCAN+rVV10 relaxation in VASP, 6 runs (97 atoms): 1,019 to 5,499 s each on 16 vCPUs (AMD EPYC, Intel Xeon).", "r²SCAN response to a field in VASP, 4 runs (97 atoms): 1,835 to 3,409 s each on 16 vCPUs (AMD EPYC, Intel Xeon).", "r²SCAN+rVV10 force constants in VASP, 4 runs (97 atoms): 1,465 to 4,775 s each on 16 vCPUs (AMD EPYC).", "r²SCAN+rVV10 elastic constants in VASP, 6 runs (97 atoms): 2,685 to 7,006 s each on 16 vCPUs (AMD EPYC, Intel Xeon).", "HSE06 levels in VASP, 4 runs (97 atoms): 316 to 751 s each on 16 vCPUs (AMD EPYC, Intel Xeon).", "r²SCAN optical spectrum in VASP, 4 runs (97 atoms): 945 to 2,281 s each on 16 vCPUs (AMD EPYC)."]}